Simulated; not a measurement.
{"formula": "Tm2YbS4", "space_group": "Pnma", "property": "relaxed structure and formation energy", "method": {"name": "r²SCAN", "program": "our DFT code", "known_error": "On compounds of trivalent lanthanides with 4f in the core in our tests, it missed measured volumes by 1.5% and five formation enthalpies by 0.1 eV per atom on average."}, "notes": ["The values with spin–orbit coupling rest on a further run, with no atom moved and the spins started along c. All the others leave it out. In our tests on six compounds, our DFT code and VASP differed by 0.01 eV per atom on average in the coupling's effect on the formation energy. The coupling's change in the states at the Fermi level is from a coarse mesh of k-points, which in our tests left it up to 0.06 per eV per atom off.", "The hull is built from a list of measured and predicted phases of these elements, in the same method. Most of those were relaxed by a learned potential and then loosely by DFT, which in a few left the potential's cell as it was.", "The states at the Fermi level are averaged over about 0.1 eV.", "A label such as Tm1 counts that element's sites, in the structure's order.", "Tm is calculated as trivalent, with its 4f electrons held in the core, so their moment and levels are left out. Its PAW file is pslibrary's, regenerated with an added f projector that was set by agreement with VASP.", "Its values with spin–orbit coupling are our DFT code's without it, plus the changes that VASP finds in r²SCAN, since our DFT code can't add it with our PAW files that hold 4f electrons in the core."], "caution": "Some of these results are doubtful; see the notes after them.", "structure": {"cell": {"a": 12.743, "b": 3.817, "c": 12.891}, "sites": [["Tm", "4c", 0.1083, 0.25, 0.0813], ["Tm", "4c", 0.1465, 0.25, 0.7017], ["Yb", "4c", 0.3692, 0.25, 0.9163], ["S", "4c", 0.0331, 0.25, 0.8811], ["S", "4c", 0.2164, 0.25, 0.2632], ["S", "4c", 0.2555, 0.25, 0.5237], ["S", "4c", 0.4714, 0.25, 0.1161]], "relaxed_in": "r²SCAN", "before_relaxation": {"source": "a calculated one from the Materials Project", "space_group": "Pnma", "cell": {"a": 12.816, "b": 3.839, "c": 13.012}, "sites": [["Tm", "4c", 0.1074, 0.25, 0.0833], ["Tm", "4c", 0.1468, 0.25, 0.7025], ["Yb", "4c", 0.3686, 0.25, 0.9163], ["S", "4c", 0.0337, 0.25, 0.8819], ["S", "4c", 0.2167, 0.25, 0.2629], ["S", "4c", 0.2576, 0.25, 0.5259], ["S", "4c", 0.4698, 0.25, 0.1172]]}}, "values": {"formation_energy_eV_per_atom": -2.432, "energy_above_hull_meV_per_atom": 0, "band_gap_eV": 0.0, "states_at_fermi_level_per_eV_per_atom": 0.34, "unenhanced_sommerfeld_coefficient_mJ_per_K2_per_mol_of_atoms": 0.79, "density_g_per_cm3": 6.77, "volume_Å3_per_atom": 22.39, "magnetic_order_without_the_4f_moments_of_Tm": "ferromagnetic", "kind_of_order_is_decided_in_this_method": false, "net_moment_without_the_4f_moments_of_Tm_μB_per_formula_unit": 0.06, "formation_energy_with_spin_orbit_eV_per_atom": -2.421, "band_gap_with_spin_orbit_eV": 0.0, "states_at_fermi_level_with_spin_orbit_per_eV_per_atom": 0.65, "dimensions_of_bonding": 3, "is_polar": false, "nearest_neighbours_Å": {"Tm–S": 2.67, "Yb–S": 2.82}, "neighbours": {"Tm1 and Tm2": "6 S at 2.67 to 2.75 Å [TmS₆ octahedron, angles 85 to 101°]", "Yb": "7 S at 2.82 to 2.95 Å", "S1": "4 Tm (2 at 2.67, 1 at 2.73 and 1 at 2.75 Å)", "S2": "3 Tm (2 at 2.71 and 1 at 2.72 Å) and 2 Yb at 2.95 Å", "S3": "3 Tm at 2.68 Å and 2 Yb at 2.84 Å", "S4": "2 Tm at 2.67 Å and 3 Yb (2 at 2.82 and 1 at 2.89 Å)"}, "shortest_distances_of_other_pairs_Å": {"Tm–Tm": 3.82, "Yb–Yb": 3.82, "Tm–Yb": 3.85}, "lowest_mixture_of_other_formulas": [{"formula": "Tm2S3", "space_group": "Ia-3", "share_of_atoms": 0.714, "formation_energy_eV_per_atom": -2.407, "structure_is_from": "the Materials Project"}, {"formula": "YbS", "space_group": "Fm-3m", "share_of_atoms": 0.286, "formation_energy_eV_per_atom": -2.462, "structure_is_from": "the Materials Project"}], "energy_above_that_mixture_meV_per_atom": -10}, "notes_on_the_results": {"notes": ["DFT reaches this structure both by itself and after a learned potential has taken the relaxation's first steps. No distortion of lower symmetry was looked for, except any that an order of spins or orbitals brings, so the crystal may be unstable against one.", "Through its 6 S, Tm1 shares edges with 6 Tm and 1 Yb, and corners with 3 Tm (Tm–S–Tm 121 to 128°) and 4 Yb. Through its 6 S, Tm2 shares edges with 4 Tm and 4 Yb, and corners with 3 Tm (Tm–S–Tm 121 to 128°) and 4 Yb. Through its 7 S, Yb shares faces with 2 Yb, edges with 5 Tm and 2 Yb, and corners with 8 Tm.", "The formation energy is relative to hcp Tm (taken without spin, though weak 5d moments would lower that metal by about 25 meV per atom in r²SCAN with 4f frozen), fcc Yb and orthorhombic S₈.", "Learned potentials relaxed some other structures of this formula and put them higher, and DFT didn't calculate them. The nearest is in space group I-42d, and is estimated to lie about 70 meV per atom higher.", "The relaxed crystal is itself among the listed phases, one from the Materials Project, and the Materials Project or the COD lists a sample in its space group.", "Holding 4f in the core leaves false steps in formation energy from one lanthanide to the next. The energy above the hull mostly cancels these steps. r²SCAN binds trivalent Yb too weakly, by about 0.6 eV for each Yb atom beyond its usual error, and divalent YbCl₂ by 0.4, in our tests against measurement. A frozen 4f shell overstates the lanthanides' contraction.", "The magnetic order is undecided, since no order with opposed spins was tried. DFT often gives a metal weak moments, outside its 4f shells, that the real one lacks, so this one's may not be real. In the real crystal, ordered 4f spins can induce such weak moments, and set their order.", "It has no gap, as the valence and conduction bands overlap, by at least 0.12 eV. r²SCAN puts ytterbium's filled 4f states too high, which often closes a gap, and then makes its magnetic order unreliable. In that functional the crystal's electrons nearly fill whole bands, so the real one may well be a semiconductor.", "Spin–orbit coupling's change in the states at the Fermi level is so large that it may come from a sharp peak in the density of states, and is then unreliable.", "The moments vanish in a run with spin–orbit coupling, so the magnetic order that is given may exist only without it.", "Its moment on Yb probably comes from its 4f states lying too high, since divalent Yb has none."]}, "run_times": {"relaxation_and_ground_state": ["The learned potential PET-OMat, first guess at the structure, which DFT may not use (28 atoms): 14 s on 4 vCPUs (AMD EPYC).", "Our DFT code, r²SCAN single point, 3 runs (28 atoms): from 1.7 min (48 k-points, light settings) to 3.0 min (20 k-points, spin-polarised) on 4 vCPUs (AMD EPYC), summing to 6.9 min.", "Our DFT code, r²SCAN single point, 3 runs (28 atoms, spin-polarised): from 64 s (48 k-points, light settings) to 3.4 min (144 k-points) on 16 vCPUs (AMD EPYC), summing to 6.1 min.", "Our DFT code, r²SCAN relaxation, 2 runs (28 atoms): 95 s (24 k-points, 6 steps) and 12 min (90 k-points, spin-polarised, 9 steps) on 16 vCPUs (AMD EPYC).", "Our DFT code, r²SCAN single point with band energies (28 atoms, 144 k-points, bands at 94 k-points, spin-polarised): 3.9 min on 16 vCPUs (AMD EPYC)."]}}